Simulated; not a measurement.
{"material": "monolayer phosphorene on Ni(111)", "family": "contacts to monolayer semiconductors", "design": {"channel": "phosphorene", "contact": "Ni", "face": null}, "system": "monolayer phosphorene on Ni(111)", "channel": "phosphorene", "contact": "Ni", "contact_structure": "fcc", "contact_face": "(111)", "method": "One unstrained sheet on a slab of the contact, relaxed in r²SCAN+rVV10 by our DFT code, with 0.1 eV of Gaussian smearing, from a structure that the learned potential PET-MAD had chosen and relaxed. The free sheet's HSE06 band edges, with spin–orbit shifts from r²SCAN in VASP, are placed by the electrostatic potential at the sheet's innermost atoms. The values are the cells' weighted mean.", "check_against_measurements": {"summary": "Against published spectra of 18 monolayers on clean conductors (such as those of Bruix et al.), hole barriers were 0.20 eV off (root mean square, and 0.64 at worst), and the change from one channel to another 0.13 eV off, while three monolayer transistors' electron barriers (Xing et al. and Liu et al.) were 0.16 to 0.63 eV under the calculated ones. The change from one contact to another is much less sure: in those spectra it was 0.23 eV off, no better than predicting no change (0.20), and in devices, mostly of thicker flakes that were calculated as one sheet, it was 0.34 eV off against 0.42, a gain that rests on one laboratory's series, with only 5 of 14 large calculated changes measured at half their size or more. One more measured contact gave no result, as its relaxation didn't settle. A later comparison, with one spectrum each of MoSSe, WSSe, PtTe₂, phosphorene, arsenene and PbI₂ (such as that of Sakano et al.), was worse: their hole barriers were 0.38 eV off (0.73 for phosphorene), and a change of channel 0.41 eV, against 0.73 for predicting none. Beyond those, only the dichalcogenides of Mo and W, PtSe₂, InSe and GaSe were compared. The other properties, the metallic compounds and most of the other contacts weren't.", "properties": {"electron barrier": {"bar": "missed, with an error of 0.23 eV in a change of contact in spectra, against 0.20 for predicting no change, though it met the bar in devices and, over all the spectra, for a change of channel", "least_change_taken_as_resolved": "0.45 eV"}, "hole barrier": {"bar": "missed, with an error of 0.23 eV in a change of contact in spectra, against 0.20 for predicting no change, though it met the bar in devices and, over all the spectra, for a change of channel", "least_change_taken_as_resolved": "0.45 eV"}}, "failed": {"a barrier's change between two contacts, against spectra": "an error in a change of 0.23 eV, against a bar of 0.40 and 0.20 for predicting no change, though it beat that against devices"}}, "limits": "This is an ideal, clean and static contact to an undoped sheet, unlike a metal that is evaporated straight onto one. The free sheet's edges are moved rigidly, which leaves out the contact's screening of the gap and the mixing of their states. Barriers read from transistors can be far lower. Only pure Fe, Co and Ni have spin, and no charge density wave is looked for, though a contact's free top layer can relax into one. The sheet can shift one thin slab's work function by up to about 0.3 eV.", "caution": "Some of these results are doubtful; see the notes after them.", "definitions": "The electron barrier is the sheet's conduction edge less the Fermi level, and the hole barrier the Fermi level less its valence edge. The spacing is between the two facing planes of atoms. The work of separation parts the two without letting either relax.", "free_sheet": {"structure": "black phosphorus", "lattice_A": [3.287, 4.587], "ionisation_energy_eV": 5.432, "electron_affinity_eV": 3.915}, "values": {"electron_barrier_eV": 0.551, "hole_barrier_eV": 0.966, "work_function_of_slab_underside_eV": 4.937, "vacuum_level_change_on_adding_sheet_eV": -0.336, "rigid_work_of_separation_J_per_m2": 2.991, "spacing_between_outer_planes_A": 1.811}, "cells": [{"contact_thickness": "5 planes", "contact_strains": [0.0288, -0.0059], "area_A2": 90.45, "weight": 0.5, "values": {"electron_barrier_eV": 0.552, "hole_barrier_eV": 0.965, "work_function_of_slab_underside_eV": 4.938, "vacuum_level_change_on_adding_sheet_eV": -0.335, "rigid_work_of_separation_J_per_m2": 2.979, "spacing_between_outer_planes_A": 1.812}, "largest_force_eV_per_A": 0.023, "structure_from_learned_potential": {"cell_A": [[6.573, 0.0, 0.0], [0.0, 13.76, 0.0], [0.0, 0.0, 25.994]], "symbols": ["P", "P", "P", "P", "P", "P", "P", "P", "P", "P", "P", "P", "P", "P", "P", "P", "P", "P", "P", "P", "P", "P", "P", "P", "Ni", "Ni", "Ni", "Ni", "Ni", "Ni", "Ni", "Ni", "Ni", "Ni", "Ni", "Ni", "Ni", "Ni", "Ni", "Ni", "Ni", "Ni", "Ni", "Ni", "Ni", "Ni", "Ni", "Ni", "Ni", "Ni", "Ni", "Ni", "Ni", "Ni", "Ni", "Ni", "Ni", "Ni", "Ni", "Ni", "Ni", "Ni", "Ni", "Ni", "Ni", "Ni", "Ni", "Ni", "Ni", "Ni", "Ni", "Ni", "Ni", "Ni", "Ni", "Ni", "Ni", "Ni", "Ni", "Ni", "Ni", "Ni", "Ni", "Ni", "Ni", "Ni", "Ni", "Ni", "Ni", "Ni", "Ni", "Ni", "Ni", "Ni", "Ni", "Ni", "Ni", "Ni", "Ni", "Ni", "Ni", "Ni", "Ni", "Ni", "Ni", "Ni", "Ni", "Ni", "Ni"], "positions_A": [[5.2, 13.42, 18.911], [6.821, 14.874, 18.994], [6.705, 15.532, 16.815], [5.062, 17.002, 16.801], [5.166, 17.997, 18.886], [6.804, 19.453, 18.805], [6.856, 20.188, 16.636], [5.218, 21.723, 16.718], [5.222, 22.631, 18.833], [6.899, 24.034, 18.819], [7.135, 24.809, 16.692], [5.427, 26.351, 16.753], [8.465, 13.432, 18.958], [10.106, 14.861, 18.872], [9.902, 15.656, 16.713], [8.195, 17.205, 16.662], [8.421, 17.99, 18.81], [10.08, 19.414, 18.863], [10.108, 20.312, 16.748], [8.486, 21.839, 16.662], [8.522, 22.578, 18.837], [10.142, 24.054, 18.854], [10.205, 25.087, 16.767], [8.535, 26.577, 16.764], [4.616, 1.59, 14.921], [2.333, 0.654, 15.234], [-0.033, 0.094, 15.372], [5.041, 4.049, 14.866], [2.725, 3.202, 14.849], [0.397, 2.426, 14.78], [5.408, 6.426, 14.918], [3.111, 5.606, 14.902], [0.793, 4.843, 15.188], [5.736, 8.914, 14.899], [3.437, 8.096, 14.944], [1.14, 7.255, 14.782], [6.118, 11.313, 14.844], [3.799, 10.465, 14.865], [1.47, 9.679, 15.221], [4.252, 12.92, 14.905], [1.876, 12.067, 14.769], [5.156, 0.27, 12.9], [2.836, 13.22, 12.9], [0.516, 12.411, 12.9], [5.542, 2.698, 12.9], [3.222, 1.889, 12.9], [0.902, 1.079, 12.9], [5.929, 5.126, 12.9], [3.609, 4.317, 12.9], [1.289, 3.507, 12.9], [6.316, 7.554, 12.9], [3.996, 6.745, 12.9], [1.676, 5.936, 12.9], [0.129, 9.982, 12.9], [4.382, 9.173, 12.9], [2.062, 8.364, 12.9], [4.769, 11.601, 12.9], [2.449, 10.792, 12.9], [5.671, 12.68, 10.92], [3.351, 11.871, 10.92], [1.031, 11.062, 10.92], [6.058, 1.349, 10.92], [3.738, 0.54, 10.92], [1.418, 13.49, 10.92], [6.444, 3.777, 10.92], [4.124, 2.968, 10.92], [1.804, 2.158, 10.92], [0.258, 6.205, 10.92], [4.511, 5.396, 10.92], [2.191, 4.586, 10.92], [0.644, 8.634, 10.92], [4.898, 7.824, 10.92], [2.578, 7.015, 10.92], [5.284, 10.252, 10.92], [2.964, 9.443, 10.92], [6.187, 11.331, 8.952], [3.867, 10.522, 8.952], [1.547, 9.713, 8.952], [6.573, 13.76, 8.952], [4.253, 12.95, 8.952], [1.933, 12.141, 8.952], [0.387, 2.428, 8.952], [4.64, 1.619, 8.952], [2.32, 0.809, 8.952], [0.773, 4.856, 8.952], [5.027, 4.047, 8.952], [2.707, 3.238, 8.952], [1.16, 7.284, 8.952], [5.413, 6.475, 8.952], [3.093, 5.666, 8.952], [5.8, 8.903, 8.952], [3.48, 8.094, 8.952], [0.129, 9.982, 7.0], [4.382, 9.173, 7.0], [2.062, 8.364, 7.0], [0.516, 12.411, 7.0], [4.769, 11.601, 7.0], [2.449, 10.792, 7.0], [0.902, 1.079, 7.0], [5.156, 0.27, 7.0], [2.836, 13.22, 7.0], [1.289, 3.507, 7.0], [5.542, 2.698, 7.0], [3.222, 1.889, 7.0], [1.676, 5.936, 7.0], [5.929, 5.126, 7.0], [3.609, 4.317, 7.0], [6.316, 7.554, 7.0], [3.996, 6.745, 7.0]]}, "structure_after_dft": {"cell_A": [[6.573, 0.0, 0.0], [0.0, 13.76, 0.0], [0.0, 0.0, 25.994]], "symbols": ["P", "P", "P", "P", "P", "P", "P", "P", "P", "P", "P", "P", "P", "P", "P", "P", "P", "P", "P", "P", "P", "P", "P", "P", "Ni", "Ni", "Ni", "Ni", "Ni", "Ni", "Ni", "Ni", "Ni", "Ni", "Ni", "Ni", "Ni", "Ni", "Ni", "Ni", "Ni", "Ni", "Ni", "Ni", "Ni", "Ni", "Ni", "Ni", "Ni", "Ni", "Ni", "Ni", "Ni", "Ni", "Ni", "Ni", "Ni", "Ni", "Ni", "Ni", "Ni", "Ni", "Ni", "Ni", "Ni", "Ni", "Ni", "Ni", "Ni", "Ni", "Ni", "Ni", "Ni", "Ni", "Ni", "Ni", "Ni", "Ni", "Ni", "Ni", "Ni", "Ni", "Ni", "Ni", "Ni", "Ni", "Ni", "Ni", "Ni", "Ni", "Ni", "Ni", "Ni", "Ni", "Ni", "Ni", "Ni", "Ni", "Ni", "Ni", "Ni", "Ni", "Ni", "Ni", "Ni", "Ni", "Ni", "Ni", "Ni"], "positions_A": [[5.223, 13.41, 18.935], [6.853, 14.866, 19.018], [6.749, 15.53, 16.836], [5.085, 16.992, 16.854], [5.182, 17.996, 18.926], [6.823, 19.464, 18.867], [6.875, 20.184, 16.681], [5.237, 21.699, 16.765], [5.229, 22.586, 18.881], [6.896, 24.009, 18.891], [7.124, 24.8, 16.753], [5.442, 26.343, 16.792], [8.492, 13.407, 19.012], [10.125, 14.855, 18.931], [9.917, 15.665, 16.78], [8.227, 17.205, 16.732], [8.443, 17.998, 18.881], [10.103, 19.43, 18.9], [10.118, 20.322, 16.785], [8.489, 21.836, 16.706], [8.523, 22.554, 18.89], [10.159, 24.03, 18.92], [10.25, 25.043, 16.847], [8.567, 26.508, 16.825], [4.604, 1.591, 14.905], [2.348, 0.651, 15.294], [-0.034, 0.084, 15.354], [5.036, 4.037, 14.896], [2.711, 3.202, 14.859], [0.392, 2.409, 14.773], [5.426, 6.425, 14.904], [3.129, 5.598, 14.931], [0.802, 4.824, 15.231], [5.73, 8.918, 14.934], [3.437, 8.089, 14.929], [1.15, 7.246, 14.785], [6.154, 11.302, 14.848], [3.805, 10.473, 14.895], [1.468, 9.674, 15.253], [4.274, 12.926, 14.89], [1.903, 12.088, 14.766], [5.156, 0.27, 12.904], [2.836, 13.22, 12.904], [0.516, 12.411, 12.904], [5.542, 2.698, 12.904], [3.222, 1.889, 12.904], [0.902, 1.079, 12.904], [5.929, 5.126, 12.904], [3.609, 4.317, 12.904], [1.289, 3.507, 12.904], [6.316, 7.554, 12.904], [3.996, 6.745, 12.904], [1.676, 5.936, 12.904], [0.129, 9.982, 12.904], [4.382, 9.173, 12.904], [2.062, 8.364, 12.904], [4.769, 11.601, 12.904], [2.449, 10.792, 12.904], [5.671, 12.68, 10.917], [3.351, 11.871, 10.917], [1.031, 11.062, 10.917], [6.058, 1.349, 10.917], [3.738, 0.54, 10.917], [1.418, 13.49, 10.917], [6.444, 3.777, 10.917], [4.124, 2.968, 10.917], [1.804, 2.158, 10.917], [0.258, 6.205, 10.917], [4.511, 5.396, 10.917], [2.191, 4.586, 10.917], [0.644, 8.634, 10.917], [4.898, 7.824, 10.917], [2.578, 7.015, 10.917], [5.284, 10.252, 10.917], [2.964, 9.443, 10.917], [6.187, 11.331, 8.933], [3.867, 10.522, 8.933], [1.547, 9.713, 8.933], [6.573, 13.76, 8.933], [4.253, 12.95, 8.933], [1.933, 12.141, 8.933], [0.387, 2.428, 8.933], [4.64, 1.619, 8.933], [2.32, 0.809, 8.933], [0.773, 4.856, 8.933], [5.027, 4.047, 8.933], [2.707, 3.238, 8.933], [1.16, 7.284, 8.933], [5.413, 6.475, 8.933], [3.093, 5.666, 8.933], [5.8, 8.903, 8.933], [3.48, 8.094, 8.933], [0.129, 9.982, 6.965], [4.382, 9.173, 6.965], [2.062, 8.364, 6.965], [0.516, 12.411, 6.965], [4.769, 11.601, 6.965], [2.449, 10.792, 6.965], [0.902, 1.079, 6.965], [5.156, 0.27, 6.965], [2.836, 13.22, 6.965], [1.289, 3.507, 6.965], [5.542, 2.698, 6.965], [3.222, 1.889, 6.965], [1.676, 5.936, 6.965], [5.929, 5.126, 6.965], [3.609, 4.317, 6.965], [6.316, 7.554, 6.965], [3.996, 6.745, 6.965]]}}, {"contact_thickness": "6 planes", "contact_strains": [0.0288, -0.0059], "area_A2": 90.45, "weight": 0.5, "values": {"electron_barrier_eV": 0.549, "hole_barrier_eV": 0.968, "work_function_of_slab_underside_eV": 4.936, "vacuum_level_change_on_adding_sheet_eV": -0.337, "rigid_work_of_separation_J_per_m2": 3.003, "spacing_between_outer_planes_A": 1.81}, "largest_force_eV_per_A": 0.013, "structure_from_learned_potential": {"cell_A": [[6.573, 0.0, 0.0], [0.0, 13.76, 0.0], [0.0, 0.0, 27.971]], "symbols": ["P", "P", "P", "P", "P", "P", "P", "P", "P", "P", "P", "P", "P", "P", "P", "P", "P", "P", "P", "P", "P", "P", "P", "P", "Ni", "Ni", "Ni", "Ni", "Ni", "Ni", "Ni", "Ni", "Ni", "Ni", "Ni", "Ni", "Ni", "Ni", "Ni", "Ni", "Ni", "Ni", "Ni", "Ni", "Ni", "Ni", "Ni", "Ni", "Ni", "Ni", "Ni", "Ni", "Ni", "Ni", "Ni", "Ni", "Ni", "Ni", "Ni", "Ni", "Ni", "Ni", "Ni", "Ni", "Ni", "Ni", "Ni", "Ni", "Ni", "Ni", "Ni", "Ni", "Ni", "Ni", "Ni", "Ni", "Ni", "Ni", "Ni", "Ni", "Ni", "Ni", "Ni", "Ni", "Ni", "Ni", "Ni", "Ni", "Ni", "Ni", "Ni", "Ni", "Ni", "Ni", "Ni", "Ni", "Ni", "Ni", "Ni", "Ni", "Ni", "Ni", "Ni", "Ni", "Ni", "Ni", "Ni", "Ni", "Ni", "Ni", "Ni", "Ni", "Ni", "Ni", "Ni", "Ni", "Ni", "Ni", "Ni", "Ni", "Ni", "Ni", "Ni", "Ni", "Ni", "Ni"], "positions_A": [[5.208, 13.418, 20.888], [6.83, 14.871, 20.971], [6.712, 15.528, 18.792], [5.069, 16.998, 18.778], [5.172, 17.994, 20.864], [6.81, 19.451, 20.786], [6.861, 20.187, 18.617], [5.223, 21.721, 18.699], [5.229, 22.626, 20.815], [6.904, 24.033, 20.799], [7.14, 24.81, 18.67], [5.432, 26.353, 18.729], [8.474, 13.43, 20.939], [10.114, 14.859, 20.852], [9.906, 15.656, 18.695], [8.2, 17.204, 18.641], [8.427, 17.987, 20.789], [10.086, 19.411, 20.84], [10.112, 20.311, 18.726], [8.49, 21.839, 18.64], [8.528, 22.577, 20.815], [10.15, 24.051, 20.835], [10.213, 25.083, 18.748], [8.546, 26.572, 18.746], [4.615, 1.59, 16.898], [2.332, 0.653, 17.219], [-0.036, 0.096, 17.342], [5.041, 4.049, 16.845], [2.725, 3.202, 16.828], [0.397, 2.428, 16.758], [5.409, 6.425, 16.898], [3.112, 5.606, 16.881], [0.794, 4.843, 17.168], [5.738, 8.914, 16.879], [3.438, 8.096, 16.923], [1.141, 7.255, 16.761], [6.119, 11.313, 16.823], [3.8, 10.464, 16.844], [1.47, 9.678, 17.2], [4.251, 12.92, 16.884], [1.876, 12.068, 16.749], [5.156, 0.27, 14.88], [2.836, 13.22, 14.88], [0.516, 12.411, 14.88], [5.542, 2.698, 14.88], [3.222, 1.889, 14.88], [0.902, 1.079, 14.88], [5.929, 5.126, 14.88], [3.609, 4.317, 14.88], [1.289, 3.507, 14.88], [6.316, 7.554, 14.88], [3.996, 6.745, 14.88], [1.676, 5.936, 14.88], [0.129, 9.982, 14.88], [4.382, 9.173, 14.88], [2.062, 8.364, 14.88], [4.769, 11.601, 14.88], [2.449, 10.792, 14.88], [5.671, 12.68, 12.9], [3.351, 11.871, 12.9], [1.031, 11.062, 12.9], [6.058, 1.349, 12.9], [3.738, 0.54, 12.9], [1.418, 13.49, 12.9], [6.444, 3.777, 12.9], [4.124, 2.968, 12.9], [1.804, 2.158, 12.9], [0.258, 6.205, 12.9], [4.511, 5.396, 12.9], [2.191, 4.586, 12.9], [0.644, 8.634, 12.9], [4.898, 7.824, 12.9], [2.578, 7.015, 12.9], [5.284, 10.252, 12.9], [2.964, 9.443, 12.9], [6.187, 11.331, 10.921], [3.867, 10.522, 10.921], [1.547, 9.713, 10.921], [6.573, 13.76, 10.921], [4.253, 12.95, 10.921], [1.933, 12.141, 10.921], [0.387, 2.428, 10.921], [4.64, 1.619, 10.921], [2.32, 0.809, 10.921], [0.773, 4.856, 10.921], [5.027, 4.047, 10.921], [2.707, 3.238, 10.921], [1.16, 7.284, 10.921], [5.413, 6.475, 10.921], [3.093, 5.666, 10.921], [5.8, 8.903, 10.921], [3.48, 8.094, 10.921], [0.129, 9.982, 8.952], [4.382, 9.173, 8.952], [2.062, 8.364, 8.952], [0.516, 12.411, 8.952], [4.769, 11.601, 8.952], [2.449, 10.792, 8.952], [0.902, 1.079, 8.952], [5.156, 0.27, 8.952], [2.836, 13.22, 8.952], [1.289, 3.507, 8.952], [5.542, 2.698, 8.952], [3.222, 1.889, 8.952], [1.676, 5.936, 8.952], [5.929, 5.126, 8.952], [3.609, 4.317, 8.952], [6.316, 7.554, 8.952], [3.996, 6.745, 8.952], [0.644, 8.634, 7.0], [4.898, 7.824, 7.0], [2.578, 7.015, 7.0], [1.031, 11.062, 7.0], [5.284, 10.252, 7.0], [2.964, 9.443, 7.0], [1.418, 13.49, 7.0], [5.671, 12.68, 7.0], [3.351, 11.871, 7.0], [1.804, 2.158, 7.0], [6.058, 1.349, 7.0], [3.738, 0.54, 7.0], [2.191, 4.586, 7.0], [6.444, 3.777, 7.0], [4.124, 2.968, 7.0], [0.258, 6.205, 7.0], [4.511, 5.396, 7.0]]}, "structure_after_dft": {"cell_A": [[6.573, 0.0, 0.0], [0.0, 13.76, 0.0], [0.0, 0.0, 27.971]], "symbols": ["P", "P", "P", "P", "P", "P", "P", "P", "P", "P", "P", "P", "P", "P", "P", "P", "P", "P", "P", "P", "P", "P", "P", "P", "Ni", "Ni", "Ni", "Ni", "Ni", "Ni", "Ni", "Ni", "Ni", "Ni", "Ni", "Ni", "Ni", "Ni", "Ni", "Ni", "Ni", "Ni", "Ni", "Ni", "Ni", "Ni", "Ni", "Ni", "Ni", "Ni", "Ni", "Ni", "Ni", "Ni", "Ni", "Ni", "Ni", "Ni", "Ni", "Ni", "Ni", "Ni", "Ni", "Ni", "Ni", "Ni", "Ni", "Ni", "Ni", "Ni", "Ni", "Ni", "Ni", "Ni", "Ni", "Ni", "Ni", "Ni", "Ni", "Ni", "Ni", "Ni", "Ni", "Ni", "Ni", "Ni", "Ni", "Ni", "Ni", "Ni", "Ni", "Ni", "Ni", "Ni", "Ni", "Ni", "Ni", "Ni", "Ni", "Ni", "Ni", "Ni", "Ni", "Ni", "Ni", "Ni", "Ni", "Ni", "Ni", "Ni", "Ni", "Ni", "Ni", "Ni", "Ni", "Ni", "Ni", "Ni", "Ni", "Ni", "Ni", "Ni", "Ni", "Ni", "Ni", "Ni"], "positions_A": [[5.222, 13.412, 20.913], [6.85, 14.87, 20.997], [6.746, 15.536, 18.818], [5.083, 16.996, 18.836], [5.181, 17.997, 20.907], [6.821, 19.467, 20.847], [6.875, 20.191, 18.665], [5.237, 21.704, 18.744], [5.228, 22.594, 20.856], [6.898, 24.015, 20.869], [7.124, 24.804, 18.736], [5.443, 26.345, 18.771], [8.49, 13.412, 20.989], [10.125, 14.86, 20.907], [9.916, 15.67, 18.758], [8.227, 17.208, 18.713], [8.441, 18.001, 20.859], [10.103, 19.432, 20.876], [10.12, 20.324, 18.764], [8.49, 21.836, 18.688], [8.526, 22.558, 20.867], [10.158, 24.039, 20.892], [10.246, 25.053, 18.821], [8.563, 26.514, 18.804], [4.605, 1.593, 16.891], [2.348, 0.655, 17.27], [-0.031, 0.087, 17.336], [5.039, 4.039, 16.878], [2.712, 3.203, 16.841], [0.391, 2.412, 16.758], [5.425, 6.425, 16.89], [3.128, 5.601, 16.912], [0.805, 4.829, 17.211], [5.734, 8.92, 16.915], [3.441, 8.091, 16.914], [1.151, 7.249, 16.77], [6.154, 11.302, 16.831], [3.807, 10.475, 16.874], [1.47, 9.676, 17.234], [4.276, 12.927, 16.875], [1.905, 12.089, 16.749], [5.156, 0.27, 14.887], [2.836, 13.22, 14.887], [0.516, 12.411, 14.887], [5.542, 2.698, 14.887], [3.222, 1.889, 14.887], [0.902, 1.079, 14.887], [5.929, 5.126, 14.887], [3.609, 4.317, 14.887], [1.289, 3.507, 14.887], [6.316, 7.554, 14.887], [3.996, 6.745, 14.887], [1.676, 5.936, 14.887], [0.129, 9.982, 14.887], [4.382, 9.173, 14.887], [2.062, 8.364, 14.887], [4.769, 11.601, 14.887], [2.449, 10.792, 14.887], [5.671, 12.68, 12.905], [3.351, 11.871, 12.905], [1.031, 11.062, 12.905], [6.058, 1.349, 12.905], [3.738, 0.54, 12.905], [1.418, 13.49, 12.905], [6.444, 3.777, 12.905], [4.124, 2.968, 12.905], [1.804, 2.158, 12.905], [0.258, 6.205, 12.905], [4.511, 5.396, 12.905], [2.191, 4.586, 12.905], [0.644, 8.634, 12.905], [4.898, 7.824, 12.905], [2.578, 7.015, 12.905], [5.284, 10.252, 12.905], [2.964, 9.443, 12.905], [6.187, 11.331, 10.914], [3.867, 10.522, 10.914], [1.547, 9.713, 10.914], [6.573, 13.76, 10.914], [4.253, 12.95, 10.914], [1.933, 12.141, 10.914], [0.387, 2.428, 10.914], [4.64, 1.619, 10.914], [2.32, 0.809, 10.914], [0.773, 4.856, 10.914], [5.027, 4.047, 10.914], [2.707, 3.238, 10.914], [1.16, 7.284, 10.914], [5.413, 6.475, 10.914], [3.093, 5.666, 10.914], [5.8, 8.903, 10.914], [3.48, 8.094, 10.914], [0.129, 9.982, 8.928], [4.382, 9.173, 8.928], [2.062, 8.364, 8.928], [0.516, 12.411, 8.928], [4.769, 11.601, 8.928], [2.449, 10.792, 8.928], [0.902, 1.079, 8.928], [5.156, 0.27, 8.928], [2.836, 13.22, 8.928], [1.289, 3.507, 8.928], [5.542, 2.698, 8.928], [3.222, 1.889, 8.928], [1.676, 5.936, 8.928], [5.929, 5.126, 8.928], [3.609, 4.317, 8.928], [6.316, 7.554, 8.928], [3.996, 6.745, 8.928], [0.644, 8.634, 6.961], [4.898, 7.824, 6.961], [2.578, 7.015, 6.961], [1.031, 11.062, 6.961], [5.284, 10.252, 6.961], [2.964, 9.443, 6.961], [1.418, 13.49, 6.961], [5.671, 12.68, 6.961], [3.351, 11.871, 6.961], [1.804, 2.158, 6.961], [6.058, 1.349, 6.961], [3.738, 0.54, 6.961], [2.191, 4.586, 6.961], [6.444, 3.777, 6.961], [4.124, 2.968, 6.961], [0.258, 6.205, 6.961], [4.511, 5.396, 6.961]]}}], "notes_on_the_results": {"notes": ["in the first cell, the contact's top atoms have rearranged, by up to 0.40 Å over the learned potential's relaxation and DFT's, while the slab's underside was held flat, so the barriers and the step in the vacuum level include any change that this makes in the contact", "in the second cell, the contact's top atoms have rearranged, by up to 0.40 Å over the learned potential's relaxation and DFT's, while the slab's underside was held flat, so the barriers and the step in the vacuum level include any change that this makes in the contact", "the sheet is bound by over 2 J/m², so mixed states probably fill its gap, and the barriers only say where the free sheet's edges would lie"]}, "run_times": ["starting structure from the learned potential PET-MAD, 2 runs (109 to 126 atoms): 93 to 122 s each on 16 vCPUs (AMD EPYC, Intel Xeon).", "r²SCAN+rVV10 relaxation in our DFT code, 2 runs (109 to 126 atoms): 1,745 to 2,250 s each on 60 vCPUs (AMD EPYC).", "r²SCAN+rVV10 single point in our DFT code, 2 runs (109 to 126 atoms): 1,519 to 2,604 s each on 60 vCPUs (AMD EPYC).", "r²SCAN+rVV10 single points on the whole and its two parts in our DFT code, 2 runs (109 to 126 atoms): 2,460 to 2,768 s each on 60 vCPUs (AMD EPYC)."]}